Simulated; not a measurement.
{"formula": "IrSi", "space_group": "Pnma", "property": "relaxed structure and ground state", "method": {"name": "vdW-DF2", "program": "VASP 6.6.1", "in_general": "The crystal is relaxed with density functional theory in VASP, a plane-wave PAW code, using vdW-DF2, a nonlocal van der Waals functional, with spin. DFT starts from a learned potential's guess (PET-MAD or PET-OMat) where that lies near the starting structure, and from the starting structure too where the guess goes far. A few collinear magnetic orders are tried wherever a moment survives, and the relaxation keeps the starting symmetry unless such an order lowers it. All this is at 0 K, for perfectly ordered crystals, without zero-point energy, spin–orbit coupling or a Hubbard U. VASP gives the energies, forces and stresses, and our own optimiser moves the atoms and the cell, with the stress corrected for the finite cutoff."}, "structure": {"cell": {"a": 5.662, "b": 3.566, "c": 6.296}, "sites": [["Ir", "4c", -0.0142, 0.25, 0.2118], ["Si", "4c", 0.1852, 0.25, 0.5751]], "relaxed_in": "vdW-DF2", "starting_structure": "a measured one from the Crystallography Open Database", "before_relaxation": {"space_group": "Pnma", "cell": {"a": 5.558, "b": 3.211, "c": 6.273}, "sites": [["Ir", "4c", 0.005, 0.25, 0.2], ["Si", "4c", 0.19, 0.25, 0.57]]}}, "values": {"volume_Å3_per_atom": 15.89, "density_g_per_cm3": 11.51, "formation_energy_eV_per_atom": -0.465, "band_gap_eV": 0.0, "magnetic_order": "none"}, "measured": ["Measured at an unlisted temperature: a = 5.558 Å, b = 3.211 Å and c = 6.273 Å (Korst et al., Journal of Physical Chemistry 61, 1541, 1957; COD 1527672). The relaxed volume is 13.6% larger. In the measured cell, the relaxed fractional coordinates put every atom within 0.13 Å of its measured place."], "notes_on_the_results": {"notes": ["Relaxed IrSi: space group Pnma, 8 atoms in the primitive cell, 15.89 Å³ per atom, 11.51 g/cm³", "Neighbours: Ir has 6 Si at 2.43 to 2.72 Å and 2 Ir at 2.87 Å. Si has 6 Ir at 2.43 to 2.72 Å and 2 Si at 2.91 Å.", "Formation energy: −0.465 eV per atom, from fcc Ir (space group Fm-3m) and Si (space group Fd-3m).", "Magnetism: no moments. No lower state came from starting with parallel spins.", "Band gap (vdW-DF2): none, so it is a metal. The density of states at the Fermi level, averaged over about 0.1 eV, is 0.56 per eV per atom."]}, "run_times": {"this_calculation": ["VASP, vdW-DF2 single point, 4 runs (8 atoms): from 30 s (54 k-points, spin-polarised, light settings) to 66 s (360 k-points) on 16 vCPUs, summing to 3.3 min.", "The learned potential PET-OMat, finite-difference Hessian to precondition DFT's relaxation, 2 runs (8 atoms): 9 to 10 s each on 4 vCPUs (Intel Xeon).", "VASP, vdW-DF2 relaxation, 2 runs (8 atoms): 2.7 min (168 k-points, 6 steps) and 2.9 min (360 k-points, 3 steps) on 16 vCPUs.", "VASP, vdW-DF2 single point with band energies (8 atoms, 360 k-points, bands at 176 k-points): 80 s on 16 vCPUs (Intel Xeon).", "Together these used 2.7 vCPU-hours."]}}